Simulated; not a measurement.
{"formula": "Ti3PdC2", "space_group": "P6_3/mmc", "property": "electric field gradients and quadrupole couplings", "method": {"name": "r²SCAN", "program": "our DFT code", "known_error": "In our tests on 74 crystals, 83 quadrupole couplings of various elements lay typically 10% from the measured ones, and within 25% four times in five, though small ones can be far off."}, "notes": ["The gradients are for atoms at rest. Vzz is the tensor's principal value of largest size. A coupling is the size of eQVzz/h, for the isotope's tabulated quadrupole moment Q (Stone, IAEA, INDC(NDS)-0833, 2021). A site's number counts its element's sites in the structure's order.", "The gradient at Pd is what is left of large parts that cancel. In our repeats of gradients over 0.3 × 10²¹ V/m² that passed our other checks, our DFT code's and VASP's sizes differed by over a quarter at 3 of 36 sites of Pd and 12 of 55 of Pt."], "caution": "Some of these results are doubtful; see the notes after them.", "structure": {"cell": {"a": 3.053, "c": 18.059}, "sites": [["Ti", "2a", 0, 0, 0], ["Ti", "4f", "1/3", "2/3", 0.1331], ["Pd", "2b", 0, 0, 0.25], ["C", "4f", "1/3", "2/3", 0.5718]], "relaxed_in": "r²SCAN", "starting_structure": "a calculated one, made by putting other elements into a structure from the Materials Project or the Crystallography Open Database and relaxing it with the learned potential PET-OMat"}, "values": {"sites": {"Ti1": {"Vzz_1e21_V_per_m2": -0.22, "asymmetry": 0.0, "Vzz_axis": "along c", "isotope": "49Ti", "quadrupole_coupling_size_MHz": 1.3, "highest_NQR_line_MHz": 0.279}, "Ti2": {"Vzz_1e21_V_per_m2": 1.0, "asymmetry": 0.0, "Vzz_axis": "along c", "isotope": "49Ti", "quadrupole_coupling_size_MHz": 5.96, "highest_NQR_line_MHz": 1.28}, "Pd": {"Vzz_1e21_V_per_m2": 12.6, "asymmetry": 0.0, "isotope": "105Pd", "quadrupole_coupling_size_MHz": 201, "highest_NQR_line_MHz": 60.3}, "C": {"Vzz_1e21_V_per_m2": 0.33, "asymmetry": 0.0}}}, "ground_state": {"method": "r²SCAN", "program": "our DFT code", "energy_above_hull_meV_per_atom": 25, "magnetic_order": "none"}, "notes_on_the_results": {"notes": ["At Pd and C, a coarser mesh of k-points may change the gradient by up to a quarter, or by 0.04 × 10²¹ V/m² where it is small."]}, "run_times": {"this_property": ["Our DFT code, r²SCAN single point with electric field gradients (12 atoms, 1,764 k-points): 10 s on 16 vCPUs (AMD EPYC).", "Our DFT code, r²SCAN single point with electric field gradients (12 atoms, 768 k-points): 11 s on 4 vCPUs (AMD EPYC).", "Together these used 3.4 vCPU-minutes."]}}